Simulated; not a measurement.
{"material": "amorphous Zr₄₁Ti₂₅La₂₃Sr₁₁ oxide", "family": "amorphous high-κ oxides", "design": {"base": "Zr", "second": "Ti", "second_percent": 25, "third": "Sr", "third_percent": 11, "fourth": "La", "fourth_percent": 23, "nitrogen": 0}, "nominal_atomic_percent": {"La": 8.29, "O": 63.96, "Sr": 3.96, "Ti": 9.01, "Zr": 14.77}, "method": "One cell of this glass, which learned potentials quenched from the melt and DFT then relaxed. One cell's values scatter about the glass's. Springs kept the hot anions from pairing. So fast a quench leaves more disorder than a real glass has, and the composition may really crystallise or unmix. VASP then calculated the cells in r²SCAN+rVV10 at one k-point, without spin. A cell counts as relaxed if no force is over 0.15 eV/Å. A learned potential proposes how the ions follow a strain or a field, and directions in which it slides are pinned. That can leave one cell's modulus a fifth too high. The moduli are Voigt's averages, an upper bound. Neighbours are counted within 1.32 times the cation's usual distance to its three nearest anions, and their means are over the cations. The mean bond length averages each kind of bond's median. The formation energy is from the elements' crystals and molecules, whose runs had their own cutoff and k-meshes, with no correction. The electrons' responses are plain r²SCAN's. The spectrum is of independent electrons on a finer mesh, with the empty bands raised by HSE06's shift. Tauc's line is fitted where α is 30,000 to 200,000 per cm, and no gap is given where it ends well below the cells' lowest transitions. The index is at 633 nm, from ε∞ in a finite field, with that spectrum's dispersion.", "check_against_measurements": {"summary": "Against measurements on dense films and bulk glasses of oxides and oxynitrides, this method's mean error, and its root-mean-square error in a change, were: density 1% low and 5% (45 cases); Young's modulus 18% low and 21% (29 cases); index 1% high and 3% (34 cases); dielectric constant κ 3% low and 37% (76 cases); Tauc gap 13% low and 23% (31 cases, and 1 with no value). Over amorphous materials of all sorts, they were 1% high and 2% for 50 bond lengths, and 1% high and 13% for 53 coordination numbers. No formation energy or thermal conductivity was compared.", "properties": {"density": {"bar": "met", "least_change_taken_as_resolved": "12%"}, "Young's modulus": {"bar": "missed, with an error in a change of 21% (23% among films), against a bar of 11% and 64% for predicting no change", "least_change_taken_as_resolved": "26%"}, "refractive index": {"bar": "missed, with an error in a change of 4.1% among films, against a bar of 3.5% and 19% for predicting no change", "least_change_taken_as_resolved": "7%"}, "dielectric constant κ": {"bar": "missed, with an error in a change of 37% (45% among films), against a bar of 15% and 90% for predicting no change", "least_change_taken_as_resolved": "57%"}, "Tauc gap": {"bar": "missed, with an error in a change of 23%, against a bar of 9% and 39% for predicting no change", "least_change_taken_as_resolved": "26%"}, "mean bond length": {"bar": "missed, with an error in a change of 2.7% among films, against a bar of 2% and 22% for predicting no change", "least_change_taken_as_resolved": "4%"}, "mean coordination number": {"bar": "missed, with an error in a change of 13% (15% among films), against a bar of 10% and 69% for predicting no change", "least_change_taken_as_resolved": "17%"}}}, "known_limit": "In the comparison with measurements, five of nine films with much La or Zr had a calculated κ of 1.6 to 1.8 times the measured one, though two of LaLuO₃ had a third too little. So a rise in κ that comes from adding either may not be real.", "atoms_in_the_cell": {"La": 8, "O": 62, "Sr": 4, "Ti": 9, "Zr": 14}, "density_g_per_cm3": 5.179, "youngs_modulus_gpa": 107.16, "mean_coordination": 6.286, "mean_bond_length_angstrom": 2.226, "formation_energy_ev_per_atom": -3.613, "bulk_modulus_gpa": 76.533, "shear_modulus_gpa": 42.301, "failures": [], "structure_from_the_learned_potential": {"cubic_cell_side_angstrom": 11.036, "positions_angstrom": {"La": [[1.237, 7.402, 0.773], [1.294, 9.79, 3.787], [1.465, 1.839, 1.657], [4.096, 9.996, 1.395], [3.926, 2.277, 9.311], [6.695, 4.452, 10.769], [3.814, 7.362, 4.896], [6.987, 0.148, 8.96]], "O": [[9.157, 3.924, 10.946], [1.28, 4.246, 1.048], [1.867, 9.642, 0.768], [10.884, 0.311, 2.867], [5.838, 6.417, 9.664], [3.263, 8.73, 3.141], [4.406, 7.339, 7.741], [3.214, 3.379, 2.675], [1.012, 2.678, 4.152], [2.282, 2.954, 7.327], [8.92, 1.503, 8.399], [5.234, 1.855, 7.266], [6.084, 8.671, 1.305], [8.808, 0.804, 5.32], [10.817, 8.999, 10.321], [5.578, 2.847, 4.17], [10.825, 5.442, 2.972], [10.924, 2.154, 6.587], [6.543, 4.624, 5.714], [10.97, 8.157, 2.637], [4.233, 4.242, 10.695], [3.494, 2.07, 5.27], [3.477, 4.91, 5.125], [1.927, 0.236, 5.929], [0.159, 0.867, 10.773], [0.39, 10.65, 8.271], [5.483, 5.47, 2.382], [8.145, 5.859, 3.21], [8.331, 0.98, 0.03], [1.92, 5.441, 8.574], [7.978, 0.612, 2.601], [0.907, 4.998, 5.825], [9.668, 7.052, 5.221], [10.915, 7.896, 7.761], [5.315, 0.968, 1.959], [3.345, 0.041, 8.383], [7.898, 4.584, 8.727], [5.27, 9.31, 9.815], [8.581, 7.205, 9.072], [10.235, 2.748, 1.867], [8.721, 9.879, 7.704], [5.069, 0.104, 4.552], [10.877, 9.874, 5.757], [2.401, 8.814, 8.935], [8.413, 8.407, 2.981], [2.875, 0.523, 2.962], [5.626, 10.082, 7.26], [3.367, 9.301, 6.356], [8.674, 3.34, 4.257], [6.036, 1.899, 10.49], [4.667, 4.489, 7.976], [7.518, 6.53, 0.687], [6.045, 7.754, 4.434], [10.477, 6.06, 0.132], [8.152, 9.45, 10.209], [3.309, 6.588, 0.094], [2.511, 6.079, 2.791], [10.962, 3.573, 9.139], [7.101, 3.193, 1.792], [1.426, 7.667, 5.646], [10.255, 5.31, 7.482], [2.867, 0.889, 10.894]], "Sr": [[7.236, 10.008, 4.699], [8.688, 3.363, 6.682], [6.767, 6.388, 7.358], [9.519, 10.01, 1.228]], "Ti": [[4.373, 1.509, 3.545], [10.58, 4.529, 1.347], [4.244, 9.131, 8.277], [9.674, 7.053, 3.402], [9.601, 8.772, 8.991], [11.032, 6.682, 6.326], [1.54, 2.002, 5.804], [6.914, 1.521, 1.205], [0.959, 4.225, 7.712]], "Zr": [[1.606, 10.551, 10.004], [7.011, 4.188, 3.685], [4.125, 0.295, 6.374], [3.845, 5.937, 9.219], [3.691, 5.004, 1.524], [4.738, 3.625, 6.09], [9.984, 0.243, 6.864], [6.728, 7.242, 2.604], [1.409, 9.295, 7.061], [9.449, 1.614, 3.483], [1.765, 4.608, 3.966], [6.818, 7.957, 10.552], [9.615, 5.357, 9.438], [9.769, 2.081, 10.153]]}}, "structure_relaxed_by_dft": {"cubic_cell_side_angstrom": 11.009, "positions_angstrom": {"La": [[1.256, 7.361, 0.818], [1.309, 9.768, 3.754], [1.457, 1.818, 1.637], [4.103, 9.973, 1.397], [3.922, 2.269, 9.292], [6.664, 4.437, 10.685], [3.816, 7.305, 4.876], [6.977, 0.159, 8.912]], "O": [[9.103, 3.954, 10.917], [1.282, 4.247, 1.139], [1.86, 9.613, 0.79], [10.846, 0.309, 2.853], [5.838, 6.427, 9.615], [3.292, 8.684, 3.117], [4.412, 7.323, 7.688], [3.264, 3.311, 2.658], [0.987, 2.654, 4.125], [2.306, 2.946, 7.318], [8.914, 1.498, 8.397], [5.23, 1.839, 7.237], [6.106, 8.685, 1.297], [8.79, 0.841, 5.316], [10.804, 8.956, 10.316], [5.58, 2.836, 4.19], [10.791, 5.422, 3.008], [10.917, 2.164, 6.611], [6.514, 4.651, 5.698], [10.934, 8.132, 2.654], [4.204, 4.235, 10.666], [3.472, 2.072, 5.245], [3.444, 4.874, 5.114], [1.91, 0.241, 5.953], [0.16, 0.852, 10.731], [0.331, 10.537, 8.275], [5.459, 5.487, 2.437], [8.143, 5.861, 3.177], [8.299, 0.976, 0.035], [1.908, 5.436, 8.537], [7.94, 0.619, 2.597], [0.893, 4.951, 5.809], [9.598, 7.034, 5.258], [10.897, 7.84, 7.746], [5.274, 0.992, 1.926], [3.336, 0.007, 8.345], [7.879, 4.599, 8.672], [5.289, 9.292, 9.757], [8.577, 7.216, 9.061], [10.18, 2.722, 1.795], [8.672, 9.852, 7.619], [5.068, 0.131, 4.518], [10.861, 9.844, 5.729], [2.408, 8.754, 8.899], [8.387, 8.418, 3.028], [2.866, 0.51, 2.957], [5.627, 10.052, 7.194], [3.351, 9.263, 6.302], [8.662, 3.362, 4.234], [6.026, 1.915, 10.44], [4.648, 4.467, 7.982], [7.494, 6.517, 0.696], [6.067, 7.713, 4.479], [10.472, 6.034, 0.15], [8.165, 9.46, 10.153], [3.323, 6.57, 0.108], [2.51, 6.054, 2.797], [10.946, 3.564, 9.158], [7.066, 3.21, 1.77], [1.422, 7.607, 5.618], [10.226, 5.261, 7.462], [2.856, 0.874, 10.853]], "Sr": [[7.203, 9.978, 4.8], [8.637, 3.343, 6.663], [6.8, 6.458, 7.278], [9.472, 9.977, 1.237]], "Ti": [[4.349, 1.559, 3.503], [10.534, 4.528, 1.374], [4.244, 9.115, 8.232], [9.63, 7.056, 3.436], [9.604, 8.796, 8.962], [10.998, 6.636, 6.317], [1.547, 2.005, 5.795], [6.886, 1.53, 1.198], [0.948, 4.186, 7.71]], "Zr": [[1.593, 10.493, 9.985], [6.982, 4.202, 3.678], [4.116, 0.293, 6.322], [3.831, 5.939, 9.181], [3.695, 4.98, 1.535], [4.722, 3.622, 6.092], [9.97, 0.248, 6.847], [6.71, 7.254, 2.608], [1.403, 9.235, 7.027], [9.415, 1.621, 3.466], [1.717, 4.588, 3.954], [6.834, 7.943, 10.508], [9.589, 5.366, 9.417], [9.737, 2.093, 10.165]]}}, "run_times": ["melt and quench on the learned potential PET-MAD-S 1.6 (with VASP's single points, to correct its pressure), 6 runs (97 to 100 atoms): 6,335 to 6,514 s each on 4 vCPUs (AMD EPYC).", "r²SCAN+rVV10 relaxation in VASP, 6 runs (97 to 100 atoms): 457 to 3,702 s each on 16 vCPUs (AMD EPYC).", "r²SCAN response to a field in VASP, 4 runs (97 to 100 atoms): 2,129 to 4,758 s each on 16 vCPUs (AMD EPYC, Intel Xeon).", "r²SCAN+rVV10 force constants in VASP, 4 runs (97 to 100 atoms): 808 to 1,396 s each on 16 vCPUs (AMD EPYC).", "r²SCAN+rVV10 elastic constants in VASP, 6 runs (97 to 100 atoms): 1,200 to 2,255 s each on 16 vCPUs (AMD EPYC, Intel Xeon).", "HSE06 levels in VASP, 4 runs (97 to 100 atoms): 347 to 613 s each on 16 vCPUs (AMD EPYC, Intel Xeon).", "r²SCAN optical spectrum in VASP, 4 runs (97 to 100 atoms): 896 to 1,218 s each on 16 vCPUs (AMD EPYC, Intel Xeon)."]}